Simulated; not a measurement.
{"formula": "GaNb4S8", "space_group": "F-43m", "property": "relaxed structure and ground state", "method": {"name": "SCAN", "program": "VASP 6.6.1", "in_general": "The crystal is relaxed with density functional theory in VASP, a plane-wave PAW code, using SCAN, a meta-GGA functional, with spin. DFT starts from a learned potential's guess (PET-MAD or PET-OMat) where that lies near the starting structure, and from the starting structure too where the guess goes far. A few collinear magnetic orders are tried wherever a moment survives, and the relaxation keeps the starting symmetry unless such an order lowers it. All this is at 0 K, for perfectly ordered crystals, without zero-point energy, spin–orbit coupling, a Hubbard U or long-range dispersion forces. VASP gives the energies, forces and stresses, and our own optimiser moves the atoms and the cell, with the stress corrected for the finite cutoff."}, "values": {"volume_Å3_per_atom": 19.35, "density_g_per_cm3": 4.61, "formation_energy_eV_per_atom": -1.181, "band_gap_eV": 0.0, "magnetic_order": "none"}, "structure": {"cell": {"a": 10.021}, "sites": [["Ga", "4a", 0, 0, 0], ["Nb", "16e", 0.395, 0.395, 0.395], ["S", "16e", 0.1325, 0.1325, 0.1325], ["S", "16e", 0.6319, 0.6319, 0.6319]], "relaxed_in": "SCAN", "starting_structure": "a measured one from the Crystallography Open Database", "before_relaxation": {"space_group": "F-43m", "cell": {"a": 9.985}, "sites": [["Ga", "4a", 0, 0, 0], ["Nb", "16e", 0.3946, 0.3946, 0.3946], ["S", "16e", 0.1329, 0.1329, 0.1329], ["S", "16e", 0.6328, 0.6328, 0.6328]]}}, "measured": ["Measured at 293 K: a = 9.985 Å (Pocha et al., Journal of the American Chemical Society, 2005; COD 4100183). The relaxed volume is 1.1% larger. In the measured cell, the relaxed fractional coordinates put every atom within 0.02 Å of its measured place."], "notes_on_the_results": {"notes": ["Relaxed GaNb₄S₈: space group F-43m, 13 atoms in the primitive cell, 19.35 Å³ per atom, 4.61 g/cm³", "Neighbours: Ga has 4 S at 2.30 Å [GaS₄ tetrahedron]. Nb has 6 S (3 at 2.40 and 3 at 2.66 Å) and 3 Nb at 2.98 Å [NbS₆ octahedron, uneven bonds, angles 78 to 102°]. S1 has 1 Ga at 2.30 Å and 3 Nb at 2.66 Å. S2 has 3 Nb at 2.40 Å.", "Formation energy: −1.181 eV per atom, from α-Ga (space group Cmce), bcc Nb (space group Im-3m) and orthorhombic S₈ (space group Fddd).", "Magnetism: no moments. No lower state came from starting with parallel spins. The relaxation ended with a net 0.06 μB in its cell of 13 atoms, which counts as only a trace, so the final run had no spin.", "Band gap (SCAN): none, so it is a metal. The density of states at the Fermi level, averaged over about 0.1 eV, is 0.50 per eV per atom."]}, "run_times": {"this_calculation": ["VASP, SCAN single point, 4 runs (13 atoms): from 4.2 min (5×5×5 k-mesh, light settings) to 1.7 h (5×5×5 k-mesh, spin-polarised, light settings) on 4 vCPUs (Intel Xeon), summing to 3.0 h.", "The learned potential PET-OMat, finite-difference Hessian to precondition DFT's relaxation, 2 runs (13 atoms): 10 to 12 s each on 4 vCPUs (Intel Xeon).", "VASP, SCAN relaxation, 2 runs (13 atoms, 5×5×5 k-mesh, spin-polarised, 4 steps): 40 to 99 min each on 16 vCPUs (AMD EPYC).", "VASP, SCAN single point with band energies (13 atoms, 6×6×6 k-mesh, bands at 32 k-points): 5.8 min on 16 vCPUs (AMD EPYC).", "Together these used 50 vCPU-hours."]}}